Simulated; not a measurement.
{"formula": "Sr2Pd3Ge", "space_group": "R-3m", "property": "surface energy and work function", "of": {"face": "(0 1 -1 2)", "terminations": ["PdGe, with Sr at 1.00 Å beneath it as cut", "Sr, with 2 Pd at 0.96 Å beneath it as cut"]}, "method": {"name": "r²SCAN on a slab", "program": "dft", "known_error": "In our r²SCAN tests, work functions were 0.2 eV too low on average and up to 0.7 (37 faces of 16 crystals), and five elements' mean surface energies within 21% of measurement; compounds' are untested."}, "notes": ["The surface stress is rough: in our test on one face of a metal, it went from 0.8 to 1.9 N/m with the mesh and the thickness.", "The slab's two sides differ, so its energy and stress are their means, and any pair of numbers is in the order of the terminations.", "The slab is bare and stoichiometric. A learned potential (PET-OMat) chose its cut and starting positions, from which r²SCAN relaxed it, with its middle held. A reconstruction may have been missed, and no other thickness was tried."], "structure": {"cell": {"a": 5.766, "c": 12.725}, "sites": [["Sr", "6c", 0, 0, 0.3727], ["Pd", "9d", 0.5, 0, 0.5], ["Ge", "3a", 0, 0, 0]], "relaxed_in": "r²SCAN", "starting_structure": "a calculated one from the Alexandria database", "slab": {"atoms": 24, "thickness_A": 15.7, "surface_cell": {"a": 5.39, "b": 5.77, "gamma": 90.0}}}, "values": {"mean_surface_energy_J_per_m2": 0.78, "work_function_eV": [3.6, 2.27], "mean_tensile_surface_stress_averaged_over_directions_N_per_m": 1.7, "outer_atoms_move_out_from_slab_middle_A": [{"Pd": -0.19, "Ge": -0.34}, {"Sr": 0.16}]}, "ground_state": {"method": "r²SCAN", "program": "dft", "energy_above_hull_meV_per_atom": 38, "magnetic_order": "none"}, "notes_on_the_results": {"notes": ["The cut breaks 22.5 Sr–Pd (3.11 to 3.31 Å), 9.6 Sr–Ge (3.37 Å), 6.4 Pd–Ge (2.70 Å), 6.4 Pd–Pd (2.88 Å) and 6.4 Sr–Sr (3.24 to 3.48 Å) bonds per nm², for the two new faces together.", "Another cut of this face gives 0.72 J/m²."]}, "run_times": {"this_property": ["The learned potential PET-OMat, first guess at the structure, which DFT may not use (6 atoms): 9 s on 4 vCPUs (AMD EPYC).", "The learned potential PET-OMat, screening and relaxations of candidate slabs, 4 runs (at most 112 atoms): from 39 s (1 face) to 4.7 min (12 faces) on 16 vCPUs (AMD EPYC), summing to 7.5 min.", "r²SCAN relaxation in a fixed cell, 6 runs (cell with vacuum): from 30 s (24 atoms, 49 k-points, 5 steps) to 2.0 min (48 atoms, 28 k-points, 5 steps) on 16 vCPUs (Intel Xeon), summing to 7.0 min.", "r²SCAN single point, 9 runs: from 23 s (12 atoms, 840 k-points) to 3.5 min (48 atoms, 60 k-points, cell with vacuum) on 16 vCPUs, summing to 15 min.", "r²SCAN single point, 3 runs (6 atoms): from 60 s (1,600 k-points) to 1.9 min (1,870 k-points) on 4 vCPUs (Intel Xeon), summing to 3.9 min.", "Together these used 8.1 vCPU-hours.", "These runs were for 6 cuts of its faces together."]}}